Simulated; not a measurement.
{"formula": "Sr3Ir4Sn4", "space_group": "I-43m", "property": "surface energy and work function", "of": {"face": "(1 0 0)", "terminations": ["2 Ir, with 2 Sn at 0.55 Å beneath it as cut", "3 Sr, with 2 Ir at 1.01 Å beneath it as cut"]}, "method": {"name": "r²SCAN on a slab", "program": "dft", "known_error": "In our r²SCAN tests, work functions were 0.2 eV too low on average and up to 0.7 (37 faces of 16 crystals), and five elements' mean surface energies within 21% of measurement; compounds' are untested."}, "notes": ["The surface stress is rough: in our test on one face of a metal, it went from 0.8 to 1.9 N/m with the mesh and the thickness.", "The slab's two sides differ, so its energy and stress are their means, and any pair of numbers is in the order of the terminations.", "The slab is bare and stoichiometric. A learned potential (PET-OMat) chose its cut and starting positions, from which r²SCAN relaxed it, with its middle held. A reconstruction may have been missed, and no other thickness was tried.", "The values leave out spin–orbit coupling."], "structure": {"cell": {"a": 8.113}, "sites": [["Sr", "6b", 0, 0.5, 0.5], ["Ir", "8c", 0.1248, 0.1248, 0.1248], ["Sn", "8c", 0.3074, 0.3074, 0.3074]], "relaxed_in": "r²SCAN", "starting_structure": "a calculated one from the Materials Project", "slab": {"atoms": 33, "thickness_A": 12.2, "surface_cell": {"a": 8.11, "b": 8.11, "gamma": 90.0}}}, "values": {"mean_surface_energy_J_per_m2": 1.28, "work_function_eV": [4.62, 2.66], "mean_tensile_surface_stress_averaged_over_directions_N_per_m": 0.1, "outer_atoms_move_out_from_slab_middle_A": [{"Ir": -0.52}, {"Sr": -0.1}]}, "ground_state": {"method": "r²SCAN", "program": "dft", "energy_above_hull_meV_per_atom": 0, "magnetic_order": "none"}, "notes_on_the_results": {"notes": ["The cut breaks 18.2 Sr–Sn (3.33 to 3.86 Å), 9.1 Sr–Ir (3.36 Å), 6.1 Ir–Ir (2.86 Å), 6.1 Ir–Sn (2.69 Å) and 3.0 Sr–Sr (4.06 Å) bonds per nm², for the two new faces together.", "Another cut of this face gives 1.2 J/m², as the mean of its two sides."]}, "run_times": {"this_property": ["The learned potential PET-OMat, first guess at the structure, which DFT may not use (11 atoms): 8 s on 4 vCPUs (Intel Xeon).", "The learned potential PET-OMat, screening and relaxations of candidate slabs, 3 runs (at most 112 atoms): from 39 s (1 face) to 3.2 min (8 faces) on 16 vCPUs, summing to 4.8 min.", "r²SCAN relaxation in a fixed cell, 6 runs (cell with vacuum): from 44 s (22 atoms, 36 k-points, 5 steps) to 5.0 min (66 atoms, 15 k-points, 5 steps) on 16 vCPUs (AMD EPYC), summing to 15 min.", "r²SCAN single point, 7 runs: from 43 s (22 atoms, 64 k-points, cell with vacuum) to 4.2 min (66 atoms, 28 k-points, cell with vacuum) on 16 vCPUs (AMD EPYC), summing to 13 min.", "r²SCAN single point, 3 runs (11 atoms): from 2.0 min (800 k-points) to 2.3 min (768 k-points) on 4 vCPUs (AMD EPYC), summing to 6.5 min.", "Together these used 9.2 vCPU-hours.", "These runs were for 6 cuts of its faces together."]}}